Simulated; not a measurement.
{"material": "amorphous In₅₄Al₂₅W₁₂Zn₉ oxide", "nominal_atomic_percent": {"Al": 9.49, "In": 20.49, "O": 62.05, "W": 4.55, "Zn": 3.42}, "how_its_cells_were_made": "The learned potential PET-MAD-S 1.6 cooled 6 melts of about 100 atoms (starting temperature 3000 to 3600 K) at 67 to 78 K/ps, with its pressure corrected to DFT's, to 45% of their starting temperature, and then to 300 K in a few ps. VASP, in r²SCAN+rVV10 without spin, then relaxed each glass's atoms and volume at 0 K. Springs kept the hot anions from pairing. So fast a quench leaves more disorder than a real glass has, and the composition may really crystallise or unmix.", "cell": "Number 3 of 6. One cell's values scatter about the glass's.", "atoms_in_the_cell": {"Al": 9, "In": 21, "O": 63, "W": 5, "Zn": 3}, "structure": {"method": "A learned potential's quench, last relaxed in r²SCAN+rVV10 by our DFT code.", "cubic_cell_side_angstrom": 10.764, "positions_angstrom": {"Al": [[5.18, 7.68, 2.68], [0.31, 4.86, 6.39], [10.66, 8.18, 4.41], [8.81, 7.12, 6.94], [7.6, 9.69, 2.11], [7.77, 6.28, 2.4], [10.28, 0.21, 2.91], [1.82, 1.14, 0.99], [10.5, 5.44, 3.75]], "In": [[8.2, 9.57, 5.29], [2.93, 6.05, 4.42], [10.01, 2.03, 5.62], [2.05, 10.68, 5.88], [3.07, 4.14, 0.4], [5.41, 10.72, 4.09], [6.72, 6.13, 8.58], [6.62, 3.86, 0.25], [1.45, 2.94, 3.54], [9.14, 0.77, 10.74], [8.66, 7.93, 10.55], [9.79, 3.86, 0.87], [3.25, 5.03, 8.0], [4.68, 8.16, 6.28], [4.74, 3.3, 3.18], [2.1, 9.91, 9.0], [7.65, 4.8, 5.28], [8.87, 3.43, 8.12], [2.53, 9.48, 3.01], [7.67, 2.03, 2.97], [0.87, 2.27, 9.03]], "O": [[0.05, 7.11, 2.95], [6.08, 9.47, 5.62], [5.53, 1.45, 2.44], [3.95, 7.88, 3.95], [1.83, 5.74, 10.72], [7.52, 10.75, 3.64], [8.1, 7.98, 1.85], [4.42, 7.52, 1.07], [8.11, 2.49, 0.92], [9.68, 1.83, 3.4], [2.97, 8.12, 9.6], [0.8, 0.22, 7.61], [6.21, 6.41, 3.15], [9.21, 7.66, 5.28], [10.66, 8.48, 7.39], [0.34, 4.68, 2.22], [6.18, 0.9, 7.95], [3.51, 0.02, 1.42], [10.21, 4.09, 9.62], [9.27, 0.24, 6.51], [9.55, 1.42, 8.82], [8.76, 5.51, 3.66], [8.23, 8.9, 7.33], [4.59, 5.96, 9.38], [3.18, 3.95, 4.32], [2.56, 5.95, 2.37], [5.49, 8.19, 8.22], [2.88, 9.12, 7.11], [3.59, 6.38, 6.38], [7.12, 4.14, 9.05], [9.25, 10.35, 1.62], [5.01, 9.75, 10.2], [8.17, 2.96, 6.2], [4.85, 3.67, 7.37], [2.56, 2.61, 1.78], [3.42, 0.01, 4.32], [1.14, 0.19, 2.31], [8.85, 6.78, 8.77], [1.25, 5.81, 7.69], [10.45, 6.9, 0.22], [0.03, 9.78, 9.66], [5.12, 1.85, 10.53], [6.59, 7.39, 10.33], [5.77, 9.33, 2.45], [6.7, 3.67, 3.74], [3.43, 1.17, 7.19], [8.38, 9.87, 9.48], [1.07, 1.4, 4.86], [0.25, 3.21, 7.2], [6.98, 0.01, 0.8], [8.07, 5.23, 1.0], [7.04, 6.4, 6.54], [9.42, 5.39, 6.71], [2.61, 3.52, 9.25], [1.8, 8.37, 1.36], [2.21, 0.89, 10.04], [0.19, 1.99, 0.51], [0.87, 6.18, 5.12], [4.91, 4.26, 1.29], [5.4, 1.79, 5.28], [9.98, 9.76, 4.09], [0.04, 3.97, 4.76], [1.5, 8.76, 4.82]], "W": [[5.17, 0.39, 0.7], [1.17, 6.72, 1.4], [9.83, 9.99, 8.05], [4.68, 7.77, 10.07], [5.02, 1.91, 7.02]], "Zn": [[6.66, 9.78, 8.33], [1.63, 7.59, 6.74], [10.74, 5.93, 9.23]]}}, "density": {"method": "The volume that VASP's r²SCAN+rVV10 gave after the learned potential's quench.", "known_error": "It was 4% from the measured density (root mean square) in 45 oxide glasses and dense films.", "g_per_cm3": 6.36}, "thermal_conductivity": {"method": "Calculated by the harmonic theory of Allen and Feldman, in r²SCAN+rVV10 without spin, by our plane-wave PAW DFT code. That relaxed the cell's atoms again at its volume, to 0.003 eV/Å, and found its force constants by perturbation theory, at 500 eV and Γ. They were interpolated to 4×4×4 wavevectors, with the long-ranged forces of the Born charges. A mode's diffusivity sums its couplings to the others by the heat flux, and we gave that sum's delta function a Gaussian's standard deviation of 1.1 meV, which is four spacings of the lower half of the modes. The modes have Bose–Einstein statistics, and the structure is frozen at every temperature. Anharmonicity, the long free paths of sound waves, any electrons' heat and a film's interfaces are left out.", "known_error": "It usually reads low, and it failed its check on films. For about 55 bulk oxide glasses at room temperature, it gave a median 0.8 of the measured value, and 0.65 to 1.1 for eight in ten. About a quarter of those were measured as diffusivities, which we multiplied by our own heat capacities. For 19 oxide and nitride films the median was 0.8 too, but that range was 0.5 to 1.6, and it predicted the changes between one laboratory's films no better than assuming none. In–Zn and In–Ga–Zn oxides read 0.45 to 0.75, and no oxide of Hf or Zr could be checked. Other temperatures are nearly unchecked, and the cold values can be much lower still, as Si₃N₄'s was at 100 K.", "at_300_k_w_per_m_k": 0.742, "along_x_y_and_z_at_300_k_w_per_m_k": [0.764, 0.714, 0.749], "by_temperature_w_per_m_k": {"100 K": 0.4, "150 K": 0.531, "200 K": 0.626, "250 K": 0.694, "300 K": 0.742, "400 K": 0.803, "500 K": 0.837, "600 K": 0.858}}, "dielectric_response": {"method": "Perturbation theory in r²SCAN+rVV10 by our DFT code, on a shifted 2×2×2 mesh, with the ions' part from the harmonic modes at Γ. One soft mode can dominate that part in a cell.", "known_error": "These weren't themselves checked against measurements. In 356 oxide cells both constants were a median 2% above those of a method in VASP, whose static constant erred by about 25% against measured oxides. That one was 1.6 to 1.8 times too high for five of nine films with much La or Zr, and only 0.4 to 0.6 of the four highest measured constants, those of Nb₂O₅, SrTa₂O₆, LaLuO₃ and a bismuth borate.", "electronic_dielectric_constant": 4.14, "static_dielectric_constant": 24.8, "mean_born_charges_e": {"Al": 2.89, "In": 3.33, "O": -2.1, "W": 5.83, "Zn": 2.35}}, "run_times": ["r²SCAN+rVV10 relaxation, perturbation theory with a field and Allen–Feldman sums in our DFT code (101 atoms): 610 s on 16 vCPUs (AMD EPYC)."]}